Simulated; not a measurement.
{"formula": "Na2PtSe2", "space_group": "Cmc2_1", "property": "band gap under pressure", "method": {"name": "r²SCAN, from cells of slightly less and more volume with the shape and atoms relaxed, at 0 K", "program": "dft", "known_error": "In our tests of r²SCAN on nine mostly stiff crystals without moments, the gap's dE/d ln V was on average 1.0 eV from the measured one and its dE/dP 7 meV per GPa, though a soft crystal's error per GPa can be many times that."}, "notes": ["The slopes leave out spin–orbit coupling, which can change them.", "The remaining notes are on the crystal's structure and ground state.", "The gap in r²SCAN is typically 20 to 30% too narrow, by our tests."], "caution": "Some of these results are doubtful; see the notes after them.", "structure": {"cell": {"a": 3.709, "b": 10.748, "c": 11.309}, "sites": [["Na", "4a", 0, 0.0618, 0], ["Na", "4a", 0, 0.3253, 0.2287], ["Pt", "4a", 0, 0.3632, 0.882], ["Se", "4a", 0, 0.0511, 0.2611], ["Se", "4a", 0, 0.2225, 0.503]], "relaxed_in": "r²SCAN", "starting_structure": "a calculated one from the Materials Project"}, "values": {"gap_slope_with_pressure_meV_per_GPa": 10.4, "gap_slope_with_log_volume_eV": -0.36, "least_direct_gap_slope_with_log_volume_eV": -0.52, "hydrostatic_bulk_modulus_GPa": 34.6}, "ground_state": {"method": "r²SCAN", "program": "dft", "energy_above_hull_meV_per_atom": 0, "band_gap_eV": 1.15, "band_gap_with_spin_orbit_eV": 1.13, "magnetic_order": "none"}, "notes_on_the_results": {"notes": ["With 2% less and more volume (steps of 0.02 in ln V), and the shape and atoms relaxed, the pressure changes by +0.73 and −0.66 GPa, which is a bulk modulus of 34.6 GPa. Each 1% of volume changes a by 0.12%, b by 0.41% and c by 0.47%.", "The r²SCAN gap changes by +7 meV when squeezed and by −7 meV when stretched, so dE/d ln V is −0.36 eV and dE/dP is 10.4 meV per GPa.", "The least direct gap changes by +11 meV when squeezed and by −10 meV when stretched, so its dE/d ln V is −0.52 eV and its dE/dP is 15.1 meV per GPa.", "A slope of under 1 eV in the volume is within the method's error, so even its sign is unsure.", "The remaining notes are on the crystal's structure and ground state.", "An estimate puts this formula's other structure higher. It rests on a stored DFT result in the DFT code's r²SCAN+rVV10, shifted by a fit to the scale of the DFT code's r²SCAN. Only the shift depends on a structure that a learned potential relaxed."]}, "run_times": {"this_property": ["r²SCAN relaxation in a fixed cell, 6 runs (10 atoms, 180 k-points): from 16 s to 24 s (both of those: 3 steps) on 16 vCPUs (AMD EPYC), summing to 1.9 min.", "r²SCAN single point with band energies, 3 runs (10 atoms, 48 k-points, bands at 33 k-points): 17 to 18 s each on 4 vCPUs (AMD EPYC), summing to 53 s.", "Together these used 34 vCPU-minutes."]}}